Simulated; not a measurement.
{"formula": "Hf3Pt3Sb4", "space_group": "I-43d", "property": "band gap", "method": {"name": "HSE06, without phonons or spin–orbit coupling, but for the values that name the coupling", "program": "dft", "known_error": "In our tests on nine compounds of Pd, Pt or Ir without moments, none an oxide, fluoride or chloride, HSE06 missed the measured gap by 0.3 eV on average, either way."}, "notes": ["HSE06's band edges were sought on its k-mesh, at points where the ground state's bands lie at or near their edges, and where its own levels pointed to a narrower gap. So a place that symmetry doesn't fix is usually taken from those bands, and is only rough.", "The change that spin–orbit coupling makes to the gap is from HSE06 made self-consistent with it.", "Coordinates of k are in the reciprocal axes of the conventional cell."], "structure": {"cell": {"a": 9.402}, "sites": [["Hf", "12a", 0.375, 0, 0.25], ["Pt", "12b", 0.875, 0, 0.25], ["Sb", "16c", 0.0915, 0.0915, 0.0915]], "relaxed_in": "r²SCAN", "starting_structure": "a calculated one from the Open Quantum Materials Database"}, "values": {"band_gap_eV": 1.16, "gap_type": "indirect", "valence_top_at": "near k = (0.45, 0.45, 0)", "conduction_bottom_at": "Γ", "least_direct_gap_eV": 1.49, "least_direct_gap_at": "near k = (0.38, 0, 0)", "band_gap_with_spin_orbit_eV": 1.07, "least_direct_gap_with_spin_orbit_eV": 1.34}, "ground_state": {"method": "r²SCAN", "program": "dft", "energy_above_hull_meV_per_atom": 100, "band_gap_eV": 0.98, "band_gap_with_spin_orbit_eV": 0.9, "magnetic_order": "none"}, "run_times": {"this_property": ["HSE06 single point with band energies (20 atoms, 32 k-points, bands at 3 k-points): 2.2 min on 32 vCPUs (Intel Xeon).", "HSE06 single point with band energies (20 atoms, 2×2×2 k-mesh, bands at 3 k-points): 18 s on 16 vCPUs (AMD EPYC).", "HSE06+SOC single point with band energies (20 atoms, 2×2×2 k-mesh, bands at 3 k-points): 4.2 min on 32 vCPUs (Intel Xeon).", "Together these used 3.5 vCPU-hours."]}}